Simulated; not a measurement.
{"formula": "WNiRh2", "space_group": "I4/mmm", "property": "relaxed structure and formation energy", "method": {"name": "r²SCAN", "program": "dft", "known_error": "On alloys and other crystals with few anions or none in our tests, it missed measured formation enthalpies by 0.05 eV per atom and volumes by 1.5% on average. Its competing phases and elements may have used any of our builds. Put on one zero, their energies agreed within 0.13 meV per atom in nine of ten, but about one magnetic run in fifty ended in another state."}, "notes": ["A learned potential took the relaxation's first steps, and DFT finished it. No distortion of lower symmetry was looked for, except any that an order of spins or orbitals brings, so the crystal may be unstable against one.", "The values with spin–orbit coupling rest on a further run, with no atom moved. All the others leave it out.", "The hull is built from a list of measured and predicted phases of these elements, in the same method. Most of those were relaxed by a learned potential and then loosely by DFT, which in a few left the potential's cell as it was.", "In our tests the cohesive energies of 22 transition metals missed by 0.4 eV per atom on average, and a compound carries its elements' errors in proportion.", "The states at the Fermi level are averaged over about 0.1 eV.", "The formation energy is relative to bcc W, ferromagnetic fcc Ni and fcc Rh."], "values": {"formation_energy_eV_per_atom": -0.183, "energy_above_hull_meV_per_atom": 45, "cohesive_energy_eV_per_atom": 6.06, "band_gap_eV": 0.0, "states_at_fermi_level_per_eV_per_atom": 0.83, "unenhanced_sommerfeld_coefficient_mJ_per_K2_per_mol_of_atoms": 1.97, "density_g_per_cm3": 13.92, "volume_Å3_per_atom": 13.37, "magnetic_order": "none", "formation_energy_with_spin_orbit_eV_per_atom": -0.178, "band_gap_with_spin_orbit_eV": 0.0, "states_at_fermi_level_with_spin_orbit_per_eV_per_atom": 0.82, "dimensions_of_bonding": 3, "is_polar": false, "nearest_neighbours_Å": {"Ni–Rh": 2.65, "W–Rh": 2.65}, "neighbours": {"W": "8 Rh at 2.65 Å and 4 Ni at 2.70 Å [cuboctahedron]", "Ni": "8 Rh at 2.65 Å and 4 W at 2.70 Å [cuboctahedron]", "Rh": "4 W at 2.65 Å, 4 Ni at 2.65 Å and 4 Rh at 2.70 Å [cuboctahedron]"}, "shortest_distances_of_other_pairs_Å": {"W–W": 3.81, "Ni–Ni": 3.81}, "lowest_mixture_of_other_formulas": [{"formula": "WRh3", "space_group": "P6_3/mmc", "share_of_atoms": 0.5, "formation_energy_eV_per_atom": -0.28, "structure_is_from": "the Materials Project"}, {"formula": "WNi2Rh", "space_group": "Pnma", "share_of_atoms": 0.5, "formation_energy_eV_per_atom": -0.149, "structure_is_by_analogy": true}], "energy_above_that_mixture_meV_per_atom": 32}, "structure": {"cell": {"a": 3.815, "c": 7.352}, "sites": [["W", "2a", 0, 0, 0], ["Ni", "2b", 0, 0, 0.5], ["Rh", "4d", 0, 0.5, 0.25]], "relaxed_in": "r²SCAN", "before_relaxation": {"source": "a calculated one from the Alexandria database", "space_group": "I4/mmm", "cell": {"a": 3.848, "c": 7.458}, "sites": [["W", "2a", 0, 0, 0], ["Ni", "2b", 0, 0, 0.5], ["Rh", "4d", 0, 0.5, 0.25]]}}, "notes_on_the_results": {"notes": ["The crystal lies 45 meV per atom above another structure of this formula, one from Alexandria in space group Pmmn. That structure has a formation energy of −0.228 eV per atom and 13.3 Å³ per atom, and is listed with 8 atoms in its primitive cell. On its own mesh of k-points, that structure's gap is zero in r²SCAN.", "No lower state came from starting with parallel or opposed spins."]}, "run_times": {"relaxation_and_ground_state": ["The learned potential PET-OMat, first guess at the structure, which DFT may not use (4 atoms): 8 s on 4 vCPUs (AMD EPYC).", "r²SCAN single point, 14 runs: from 5 s (4 atoms, 600 k-points, light settings) to 27 s (8 atoms, 300 k-points, spin-polarised, light settings) on 4 vCPUs (Intel Xeon), summing to 3.4 min.", "r²SCAN relaxation (4 atoms, 800 k-points, 5 steps): 11 s on 4 vCPUs (Intel Xeon).", "r²SCAN relaxation (4 atoms, 3,888 k-points, 6 steps): 7 s on 16 vCPUs (AMD EPYC).", "r²SCAN single point with band energies (4 atoms, 800 k-points, bands at 336 k-points): 22 s on 4 vCPUs (Intel Xeon).", "r²SCAN single point with density of states (4 atoms, 15×15×15 k-mesh): 21 s on 4 vCPUs (Intel Xeon).", "r²SCAN+SOC single point with density of states (4 atoms, 15×15×15 k-mesh): 11 s on 16 vCPUs (AMD EPYC).", "Together these used 23 vCPU-minutes."]}}